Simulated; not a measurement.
{"reaction": "TaF5(SMe2) → TaF5 + Me2S", "what": "Loss of SMe2 from (dimethyl sulfide)pentafluorotantalum as a neutral molecule, in the gas", "ligands": {"SMe2": "dimethyl sulfide"}, "about": "Each species is calculated as one uncharged molecule in vacuum, in its lowest form found, whatever its form in a real solid, liquid or vapour. Molecules are chosen to fill series, and some have never been made.", "series": ["Loss of L from TaF5L as a neutral molecule, in the gas"], "method": {"program": "The DFT code, in Gaussian basis sets, with all electrons and scalar relativity (X2C).", "structures": "Shapes, conformers and spins were searched with the learned potential OrbMol-v2. The lowest few of each spin were then relaxed in PBE0-D3(BJ), which also gave the harmonic vibrations. That used x2c-TZVPPall on C and H, and the energies' basis on other atoms.", "energies": "Single points on those structures, each with a search for lower electronic states, in x2c-TZVPPall (quadruple zeta from K on) with added diffuse functions, and with no counterpoise correction. Open shells are unrestricted, and so is a singlet where that lowers it. Each species has the spin that is lowest in ωB97M-V, which is the main method. ωB97M(2) is a double hybrid.", "CCSD(T)": "On restricted Hartree–Fock orbitals, in x2c-TZVPPall, plus MP2's change on going to x2c-QZVPPall with added diffuse functions. Hf to Hg instead have cc-pwCVTZ-PP and cc-pwCVQZ-PP, with core potentials. The valence is correlated, with any shells just under it, and the rest is frozen. It isn't extrapolated to a complete basis.", "thermal_terms": "An ideal gas at 1 bar, of rigid rotors with PBE0-D3(BJ)'s unscaled harmonic vibrations. The entropy of modes under about 100 cm⁻¹ is damped by Grimme's formula. Only one conformer counts, so entropies and free energies of floppy molecules are rough. All the methods share these terms, and the spin–orbit shift.", "charges_and_bond_orders": "Intrinsic charges and spin populations come from the DFT code's own form of intrinsic atomic orbitals, and bond orders are Wiberg–Mayer indices in similar orbitals.", "spin_orbit_coupling": "Its shift is that of self-consistent two-component PBE0, in a triple-zeta basis with spin–orbit core potentials on heavy atoms. A light degenerate radical has its first-order lowering instead, and a free F, Cl or Br atom has its hydride's shift plus that lowering (an atom's from the DFT code's built-in PBE atom)."}, "check_against_measurements": "This reaction counts as unchecked, as the check had too few cases like it. On 25 measured binding enthalpies of neutral ligands (mostly CO on transition metals, and amines and ethers on group 13), ωB97M-V is off by a mean of 13 kJ/mol (12%), and misses the marks that were set beforehand.", "check_of_the_search": "Of 139 random reactions that were searched again, with 2.5 times the effort and other random starts, 0 of 263 species and 2 of 32 saddles came out over 4 kJ/mol lower. The largest fall in a barrier was 41 kJ/mol (13%). The reaction enthalpies moved by a mean of 0.1 kJ/mol (0.04%). That leaves out 1 whose repeat hadn't ended.", "products_less_reactants": {"enthalpy_at_298_K_kJ_per_mol": {"ωB97M-V": 96.6, "PBE0-D3(BJ)": 92.8, "r²SCAN-D4": 95.1, "ωB97M(2)": 100.7, "CCSD(T)": 97.6}, "agreement": "The 5 values agree on its sign. They span 8 kJ/mol, or 8% of ωB97M-V's.", "its_parts_kJ_per_mol": {"ωB97M-V electronic energy": 103.1, "spin–orbit shift": -0.4, "PBE0-D3(BJ) zero-point energy": -5.5, "heating to 298 K": -0.6}, "PBE0-D3(BJ)_entropy_at_298_K_J_per_mol_K": 155, "ωB97M-V_Gibbs_energy_at_1_bar_kJ_per_mol": {"298 K": 50, "500 K": 18, "700 K": -14}, "D3(BJ)_dispersion's_part_of_PBE0's_value_kJ_per_mol": 15.6}, "the_broken_bond_in_PBE0-D3(BJ)": {"ligand": "SMe2", "distances_Å": {"Ta–S": 2.716}, "bond_order": 0.39, "relaxed_force_constant_N_per_m": 79, "ligand's_intrinsic_charge_e": 0.26, "ligand's_Bader_charge_e": 0.17, "electronic_energy_to_part_the_unrelaxed_fragments_kJ_per_mol": 138, "their_relaxation_afterwards_kJ_per_mol": {"the rest": -37, "the ligand": -2}}, "ceilings_on_the_rate": {"method": "A rough ceiling, as no path was searched: the equilibrium constant, times the rate at which the two products would rejoin if every collision of hard spheres 5 Å across did so, and at most kT/h. A barrier to rejoining, a change of spin or the need to line up makes the real rate lower, perhaps by powers of ten. It's the forward rate alone, in the high-pressure limit, so a small molecule at a reactor's pressure can be far slower, and a surface far faster. The rates aren't checked against measurements, and an error of 10 kJ/mol changes one 8-fold at 300 °C. The methods share their entropies, whose error can be tenfold too, and isn't in the spread.", "200 °C": {"log10_of_the_rate_per_s": {"ωB97M-V": 7.3, "PBE0-D3(BJ)": 7.7, "r²SCAN-D4": 7.4, "ωB97M(2)": 6.8, "CCSD(T)": 7.2}, "spread_across_methods_in_powers_of_ten": 0.9, "in_ωB97M-V": {"set_by": "the products' parting", "ΔH_kJ_per_mol": 94, "log10_of_the_prefactor_of_exp(−ΔH/RT)_per_s": 17.6}}, "300 °C": {"log10_of_the_rate_per_s": {"ωB97M-V": 9.1, "PBE0-D3(BJ)": 9.5, "r²SCAN-D4": 9.2, "ωB97M(2)": 8.7, "CCSD(T)": 9.0}, "spread_across_methods_in_powers_of_ten": 0.7, "in_ωB97M-V": {"set_by": "the products' parting", "ΔH_kJ_per_mol": 92, "log10_of_the_prefactor_of_exp(−ΔH/RT)_per_s": 17.5}}, "400 °C": {"log10_of_the_rate_per_s": {"ωB97M-V": 10.4, "PBE0-D3(BJ)": 10.7, "r²SCAN-D4": 10.5, "ωB97M(2)": 10.1, "CCSD(T)": 10.3}, "spread_across_methods_in_powers_of_ten": 0.6, "in_ωB97M-V": {"set_by": "the products' parting", "ΔH_kJ_per_mol": 90, "log10_of_the_prefactor_of_exp(−ΔH/RT)_per_s": 17.4}}}, "species": [{"species": "TaF5(SMe2)", "name": "(dimethyl sulfide)pentafluorotantalum", "formula": "C2H6F5STa", "spin": "singlet", "starts_relaxed": {"by the learned potential": 40, "by DFT, until clearly higher": 2}, "in_PBE0-D3(BJ)": {"bonds_to_the_centre": [{"ligand": "F", "count": 1, "distances_Å": {"Ta–F": 1.849}, "bond_order": 0.84, "relaxed_force_constant_N_per_m": 479, "ligand's_intrinsic_charge_e": -0.44}, {"ligand": "F", "count": 2, "distances_Å": {"Ta–F": 1.89}, "bond_order": 0.75, "relaxed_force_constant_N_per_m": 396, "ligand's_intrinsic_charge_e": -0.5}, {"ligand": "F", "count": 2, "distances_Å": {"Ta–F": 1.88}, "bond_order": 0.78, "relaxed_force_constant_N_per_m": 417, "ligand's_intrinsic_charge_e": -0.49}, {"ligand": "SMe2", "count": 1, "distances_Å": {"Ta–S": 2.716}, "bond_order": 0.39, "relaxed_force_constant_N_per_m": 79, "ligand's_intrinsic_charge_e": 0.26}], "angles_degrees": {"F–Ta–F": [89, 97, 99, 100, 161, 164], "F–Ta–S": [80, 81, 83, 178]}, "centre's_charge_e": {"intrinsic": 2.14, "Bader": 3.22}, "dipole_moment_D": 4.97, "highest_filled_level_eV": -8.36, "orbital_gap_eV": 6.67, "zero_point_energy_kJ_per_mol": 233.8, "entropy_at_298_K_J_per_mol_K": 477, "strongest_harmonic_infrared_bands_[cm⁻¹,km/mol]": [[224, 105], [616, 44], [640, 396], [682, 162], [709, 71]], "atoms_Å": "Ta 0.000 0.000 0.000; F 1.283 -1.331 0.016; F 0.244 0.526 -1.799; F 1.058 1.464 0.522; F -0.593 -0.154 1.769; F -1.492 -1.006 -0.546; C -0.918 3.359 -0.768; S -1.861 1.974 -0.122; C -2.815 1.518 -1.574; H -0.345 3.047 -1.640; H -0.239 3.678 0.019; H -1.602 4.168 -1.018; H -3.494 2.332 -1.821; H -3.382 0.627 -1.316; H -2.148 1.299 -2.406"}}, {"species": "TaF5", "name": "tantalum pentafluoride", "formula": "F5Ta", "spin": "singlet", "starts_relaxed": {"by the learned potential": 16, "by DFT, until clearly higher": 3}, "in_PBE0-D3(BJ)": {"bonds_to_the_centre": [{"ligand": "F", "count": 2, "distances_Å": {"Ta–F": 1.873}, "bond_order": 0.8, "relaxed_force_constant_N_per_m": 454, "ligand's_intrinsic_charge_e": -0.48}, {"ligand": "F", "count": 3, "distances_Å": {"Ta–F": 1.839}, "bond_order": 0.87, "relaxed_force_constant_N_per_m": 495, "ligand's_intrinsic_charge_e": -0.44}], "angles_degrees": {"F–Ta–F": [90, 120, 180]}, "centre's_charge_e": {"intrinsic": 2.27, "Bader": 3.25}, "dipole_moment_D": 0.01, "highest_filled_level_eV": -12.26, "orbital_gap_eV": 9.85, "zero_point_energy_kJ_per_mol": 29.5, "entropy_at_298_K_J_per_mol_K": 350, "strongest_harmonic_infrared_bands_[cm⁻¹,km/mol]": [[105, 9], [208, 47], [241, 27], [664, 292], [715, 344]], "atoms_Å": "Ta 0.000 0.000 0.000; F 1.099 0.159 1.508; F -1.099 -0.156 -1.509; F -0.525 1.751 0.200; F -0.945 -1.343 0.828; F 1.469 -0.407 -1.029"}}, {"species": "Me2S", "name": "dimethyl sulfide", "formula": "C2H6S", "smiles": "CSC", "spin": "singlet"}], "run_times": ["search over shapes, conformers and spins, with the learned potential OrbMol-v2, 3 runs (6 to 15 atoms): 14 to 147 s each on 4 vCPUs (AMD EPYC).", "PBE0-D3(BJ) relaxations and vibrations, in the DFT code (15 atoms): 450 s on 8 vCPUs (AMD EPYC).", "single points in four functionals, with PBE0's charges and bond orders, in the DFT code (15 atoms): 157 s on 8 vCPUs (AMD EPYC).", "PBE0-D3(BJ) relaxations and vibrations, in the DFT code, 2 runs (6 to 9 atoms): 12 to 264 s each on 4 vCPUs (AMD EPYC).", "single points in four functionals, with PBE0's charges and bond orders, in the DFT code, 2 runs (6 to 9 atoms): 29 to 43 s each on 4 vCPUs (AMD EPYC).", "PBE0 single points without and with spin–orbit coupling, in the DFT code (15 atoms): 21 s on 8 vCPUs (AMD EPYC).", "CCSD(T) in a triple-zeta basis, and MP2 in a quadruple-zeta one, in the DFT code (15 atoms): 437 s on 32 vCPUs (AMD EPYC).", "PBE0 single points without and with spin–orbit coupling, in the DFT code, 2 runs (6 to 9 atoms): 4 s each on 4 vCPUs (AMD EPYC).", "CCSD(T) in a triple-zeta basis, and MP2 in a quadruple-zeta one, in the DFT code (6 atoms): 29 s on 16 vCPUs (AMD EPYC).", "CCSD(T) in a triple-zeta basis, and MP2 in a quadruple-zeta one, in the DFT code (9 atoms): 10 s on 8 vCPUs (AMD EPYC).", "PBE0-D3(BJ) single points of the two unrelaxed fragments, in the DFT code (6 atoms): 14 s on 4 vCPUs (AMD EPYC)."]}